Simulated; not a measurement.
{"formula": "Li4CuTaO6", "space_group": "C2", "property": "magnetic ground state among collinear orders", "method": {"name": "r²SCAN", "program": "dft", "known_error": "On insulators without a U in our tests, it told rightly whether a magnet has a net moment or is an antiferromagnet in 124 of 135, missed measured ordered moments by 0.4 μB on average, and gave an order to 9 of 22 that really have none. Its competing phases and elements may have used any of our builds. Put on one zero, their energies agreed within 0.13 meV per atom in nine of ten, but about one magnetic run in fifty ended in another state."}, "notes": ["The moments are spins alone, and a site's is that within a sphere whose radius is about 0.4 of its atom's shortest bond.", "A label such as O1 counts that element's sites, in the structure's order.", "The values with spin–orbit coupling rest on a further run, with no atom moved and the spins started along c. All the others leave it out."], "caution": "Some of these results are doubtful; see the notes after them.", "structure": {"cell": {"a": 5.085, "b": 8.821, "c": 5.104, "beta": 109.14}, "sites": [["Li", "2a", 0, 0, 0], ["Li", "2a", 0, 0.3141, 0], ["Li", "2a", 0, 0.6335, 0], ["Li", "2b", 0, 0.479, 0.5], ["Cu", "2b", 0, 0.1466, 0.5], ["Ta", "2b", 0, 0.8134, 0.5], ["O", "4c", 0.2254, 0.978, 0.7361], ["O", "4c", 0.2468, 0.8034, 0.2691], ["O", "4c", 0.2494, 0.1561, 0.2676]], "relaxed_in": "r²SCAN", "starting_structure": "a calculated one from the Open Quantum Materials Database"}, "values": {"magnetic_order": "antiferromagnetic", "kind_of_order_is_decided_in_this_method": true, "net_moment_μB_per_formula_unit": 0.0, "site_moments_μB": {"Cu": [1.0, -1.0], "O1": [0.14, -0.14], "O2": [0.17, -0.17], "O3": [0.16, -0.16]}, "with_spin_orbit": {"sizes_of_spin_moments_μB": {"Cu": 0.99, "O": 0.16}}, "without_it_on_the_same_k_points": {"sizes_of_spin_moments_μB": {"Cu": 1.0, "O": 0.16}}, "list_of_orders": [{"order": "the ground state's order (spins opposed in 1/4 of the Cu–Cu pairs at 5.09 Å and all at 5.91 Å)", "energy_meV_per_magnetic_atom": -4.7}, {"order": "parallel spins", "energy_meV_per_magnetic_atom": 0}, {"order": "spins opposed in half of the Cu–Cu pairs at 5.09 Å and all at 5.91 Å", "energy_meV_per_magnetic_atom": 1.0}, {"order": "spins opposed in half of the Cu–Cu pairs at 5.09 Å and none at 5.91 Å", "energy_meV_per_magnetic_atom": 2.9}]}, "ground_state": {"method": "r²SCAN", "program": "dft", "energy_above_hull_meV_per_atom": 34}, "notes_on_the_results": {"notes": ["By their coarse meshes of k-points, the list's energies can be several meV off.", "Spins are opposed in 1/4 of the Cu–Cu pairs at 5.09 Å and in all at 5.91 Å. The spins form alternating (001) layers, 4.8 Å apart.", "This is the lowest state found from seven collinear starts. The list's distances and energies, per Cu, are from rougher runs with fewer k-points, on the structure relaxed from parallel spins. With the full k-points, and relaxed only where that promised a gain, this state lies 4.7 meV per Cu below parallel spins. Relaxing this order promised next to no gain, so its structure is the one to which the parallel start relaxed. The list leaves out further states, from +3.0 up.", "Without a U, the gap in r²SCAN of a compound with moments on an open d shell can be several times too narrow."]}}